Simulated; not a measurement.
{"film": "amorphous In–Ga oxide (In:Ga = 1:1)", "defect": "one added H", "series": "Added H atoms in amorphous In–Ga oxide (In:Ga = 1:1), from site to site", "method": "Plane-wave PAW DFT in our DFT code, at the one k-point (¼, ¼, ¼) and at the film's own fixed lattice. r²SCAN found the structures, with the middle of a smooth cutoff at 330 eV in the searches and then at 540 eV. HSE06, DD-PBE0 and HISS are single points at those structures, at 510 eV. DD-PBE0 has 1/ε∞ = 0.275 of exact exchange, by the film's calculated ε∞, and HISS is a double range-separated hybrid. An even number of electrons was relaxed without spin, and then tested for a lower magnetic state in r²SCAN, but in the hybrids only at saddles with a narrow gap. \"HSE06, relaxed\" is no single point, but has each structure converged again in HSE06. At each charge DFT relaxed starting structures about the site, and for a full shell that stayed there a learned potential proposed more. The lowest form at the site was taken, which needn't be the lowest in the cell. Where hops were searched, it then settled, step by step, into any lower minimum that it reaches with its electrons kept, either over less than 0.2 eV or, if that minimum is no hop away, by a way no higher than its lowest hop. Values are for the settled form unless they say otherwise. H was searched throughout one sphere, of radius 3.5 Å about an O, so its forms lie at different places. At +1 it's a hydroxyl. At −1 it was searched as H⁻ on metal, and separately as a hydroxyl beside two electrons that metals trap within 4.2 Å of the H, and a level takes the lower of those in each method unless it says otherwise. That second search mostly began by drawing two metals together as the O between them made way. It had no learned potential, hops or settling, so how fast its form arises is unknown, and charge 0 wasn't started from it. A hop moves an O or H by over 1.5 Å to another site, or changes what an H is bonded to. It keeps any trapped electrons at every minimum and saddle on its way, and in r²SCAN has a barrier back of at least 0.15 eV. Its barrier is r²SCAN's highest saddle over the start, with no zero-point energy or correction for images. Where it has several, those within 0.1 eV of that one were tested too, and some lower ones, as where its prefactor is large. Its rate adds the waiting time over any of them that lengthens the wait by a quarter or more in some method. An untested one may still be the slowest. A rate is along that one way, and counts no time in any minimum but the start. A hop's end may fall further. A single hop may be undone, so these aren't the activation energies of diffusion. Climbing-image nudged elastic bands (NEBs) ran towards the likeliest neighbouring minima. A saddle was sought at each hump, and any that converged was relaxed down both sides, until saddles, or NEBs with no hump, joined the two ends, or a few rounds had run. The lowest hops found are given, with each sort of end in turn. Rates are from harmonic transition-state theory with quantum modes and no thermal expansion, times Skodje and Truhlar's tunnelling factor for a parabolic barrier. A prefactor is one saddle's rate divided by exp(−barrier/kT), so it includes the zero-point energy, which the barrier leaves out. Every method's rate has r²SCAN's prefactor, in which any other mode within 15 cm⁻¹ of zero counts as 15. The modes are the whole cell's, at the lower cutoff. Structures and charges are r²SCAN's. In, Ga and Zn count as bonded to O within 2.65, 2.35 and 2.5 Å, and to H within 2.45, 2.2 and 2.25. A bond to O is broken or made if it passes that by 0.15 Å on both sides. Coordinates are in Å from the O, the vacant site, the H or the middle of two H.", "film's_making": "The film is modelled by 8 cubic, periodic and stoichiometric cells of 180 atoms, with no surface and no hydrogen of their own. A learned potential cooled each from a melt, at 10 K/ps from 1,900 to 700 K, at no pressure. r²SCAN relaxed the cells to zero pressure, though a cube keeps a shear stress of about 1 GPa, and aged them: it put a vacancy (neutral, and +2) or a proton at each O, or a hydride beside each metal atom, relaxed, undid that and relaxed again, and kept any form that was over 0.04 eV lower with no O–O or metal–metal bond. A wider search can still find lower ones. A sputtered or ALD film isn't made so, and its structure may differ.", "known_errors": "At 34 sites r²SCAN's search was repeated with twice the effort and another seed. Of their 50 lowest barriers, 37 stayed within 0.05 eV. The rest moved by a median of 24%, and three several-fold, mostly as the defect began in another form. At the full cutoff and with opposite finite differences, 12 hops' r²SCAN prefactors moved by 0.08 of a decade (root mean square; 20%), but the harmonic approximation itself wasn't tested. Converged again in cells eight times as large, in r²SCAN at the lower cutoff, 61 barriers moved by 0.10 eV (root mean square; 12% of their mean), and most where the defect rearranges the film widely. Nine more had saddles whose filled level lay over r²SCAN's conduction edge or within 0.3 eV of it, and at least four of those ionised. Even with their electrons kept at the defect, the nine fell by 25% on average (17% in HSE06 at those structures), and two by over 75%. At the same structures, 31 r²SCAN barriers differed in VASP by 0.05 eV (root mean square; 6%). Against the RPA at the same structures, 36 barriers of defects with H were on average 12% lower in r²SCAN, and 7 to 8% in HSE06 and DD-PBE0, while HISS's scattered by 12%. For 24 of bare vacancies, the root mean square difference was 5% in HSE06 and DD-PBE0, 10% in r²SCAN and 14% in HISS. ", "lab_check": "We found no measurement of single hops in a film, or of H⁻'s, so only H⁺'s long-range diffusion was tested. For H⁺ in crystalline In₂O₃, HSE06's diffusivity at 450 °C was 6 times the measured one, within our bar of 30 times, but its activation energy was 44% (0.21 eV) too high, which misses our bar of 25%. In amorphous InGaZnO₄, HSE06's diffusivity (a geometric mean of eight cells) was off from four measured ones by a factor of 12 (from the logarithms' root mean square), within the bar of 30, being about 12 times too low at 100 °C and 19 times too high at 400. Its activation energy was 54% (0.44 eV) over the slope through those four, which misses the bar of 25%, and the other methods' were 46 to 68% over. The search was widened after the first comparison, in which HSE06 had a factor of 14 and 61%. The four are from one study, by way of a later paper's figure, of films rich in H whose ratio we took to be 1:1:1, and don't lie on one line: deuterium's slope up to 200 °C is 0.89 eV, and H's from 300 °C is 1.29. In crystalline ZnO, where we set no bar as measured slopes disagree, HSE06's diffusivity at 300 °C was about 85 times two measured ones, which traps may lower. Models of films' anneals and transistors' drift that were built on like calculations have missed their tests against measurements.", "cell": {"atoms": "In36 Ga36 O108", "side_Å": 13.26, "film's_density_g/cm³": 6.02}, "site": "cell 7, site 133, an O that was chosen at random, apart from its cell's others", "charges": [{"charge": "+1", "start": {"hydrogen_is": "a hydroxyl", "hydrogen": [{"nearest_O_Å": 0.99, "next_O_Å": 1.66, "between_those_O_Å": 2.64, "nearest_O's_metals": "Ga at 1.98 Å (5 O), In at 2.03 Å (4 O)", "Bader_charge_e": 0.62}]}, "search": "16 relaxations at neighbouring places, 31 NEBs and 33 saddles", "hops": [{"hop": "the proton moves to another O", "saddles_on_the_way": 2, "H_moves_Å": [2.55], "film's_change": {"furthest_move": "Ga by 0.79 Å", "move_over_0.5_Å": "1 Ga and 1 O", "bonds_broken": "2 Ga–O", "bonds_made": "1 Ga–O"}, "saddle": {"its_unstable_mode_moves_most": "O", "hydrogen": [{"nearest_O_Å": 0.975, "next_O_Å": 1.99, "between_those_O_Å": 2.67, "nearest_O's_metals": "Ga at 1.92 Å (4 O), In at 2.24 Å (5 O), In at 2.39 Å (6 O)", "Bader_charge_e": 0.6}], "moving_O's_metals": "Ga at 1.84 Å (5 O), In at 1.97 Å (4 O)", "atoms_within_3.5_Å_of_the_moving_O_xyz": "O 0.00 0.00 0.00; Ga -1.14 1.43 -0.21; In 1.58 -0.66 0.97; H 2.14 0.88 -1.28; O -1.33 0.99 -2.13; O 0.52 -1.37 -2.37; O -0.59 2.43 1.41; O -2.85 0.75 0.18; Ga -0.92 -2.28 -1.69; O 2.11 2.42 -0.02; In 0.39 0.56 -3.17; O 2.00 -2.60 0.32; O 1.09 -0.90 2.99; O -1.92 -1.75 2.07; Ga -2.85 -0.16 1.80; O 2.38 0.94 -2.22; O -1.03 -3.33 -0.19", "imaginary_wavenumber_cm⁻¹": 55}, "end": {"hydrogen_is": "a hydroxyl", "hydrogen": [{"nearest_O_Å": 0.974, "next_O_Å": 1.9, "between_those_O_Å": 2.64, "nearest_O's_metals": "Ga at 1.92 Å (4 O), In at 2.25 Å (5 O), In at 2.38 Å (6 O)", "Bader_charge_e": 0.59}]}, "end_over_the_start_eV": {"r²SCAN": 0.46, "HSE06": 0.52, "DD-PBE0": 0.53, "HISS": 0.56, "HSE06, relaxed": 0.56}, "barrier_eV": {"r²SCAN": 0.72, "HSE06": 0.76, "DD-PBE0": 0.77, "HISS": 0.83}, "barrier's_range_across_methods": {"eV": 0.12, "percent_of_their_mean": 15}, "zero-point_change_eV": -0.03, "rates": {"100 °C": {"prefactor_THz": 28.0, "log10_of_the_rate_per_second": {"r²SCAN": 3.8, "HSE06": 3.1, "DD-PBE0": 3.0, "HISS": 2.2}, "range_in_decades": 1.6, "H's_rate_over_D's": 1.0}, "250 °C": {"prefactor_THz": 26.0, "log10_of_the_rate_per_second": {"r²SCAN": 6.5, "HSE06": 6.0, "DD-PBE0": 5.9, "HISS": 5.4}, "range_in_decades": 1.1, "H's_rate_over_D's": 1.0}, "400 °C": {"prefactor_THz": 25.0, "log10_of_the_rate_per_second": {"r²SCAN": 8.0, "HSE06": 7.7, "DD-PBE0": 7.6, "HISS": 7.2}, "range_in_decades": 0.9, "H's_rate_over_D's": 1.0}}, "notes": ["At the saddle, a run in relaxed HSE06 failed."]}, {"hop": "the proton moves to another O", "saddles_on_the_way": 3, "H_moves_Å": [2.54], "film's_change": {"furthest_move": "Ga by 0.91 Å", "move_over_0.5_Å": "2 Ga and 2 O", "bonds_broken": "4 Ga–O", "bonds_made": "2 Ga–O"}, "saddle": {"its_unstable_mode_moves_most": "H", "hydrogen": [{"nearest_O_Å": 1.211, "next_O_Å": 1.29, "between_those_O_Å": 2.48, "nearest_O's_metals": "Ga at 1.88 Å (4 O), In at 2.17 Å (6 O), In at 2.43 Å (5 O)", "Bader_charge_e": 0.62}], "atoms_within_3.5_Å_of_the_moving_H_xyz": "H 0.00 0.00 0.00; O -0.57 0.49 -0.95; O 0.43 -0.38 1.15; Ga -2.23 0.27 -0.07; In 0.17 1.54 2.03; O 0.91 -1.98 -1.40; O -1.73 1.59 1.22; In -0.17 -0.69 -2.72; Ga -0.07 -1.79 2.21; Ga 2.44 -1.34 -0.62; O -2.42 -1.25 0.97; O 2.85 0.44 -0.56; Ga 2.31 1.76 -1.74; In -0.66 2.66 -2.05; O -2.19 -1.39 -2.27; O 1.17 3.05 -1.16; O 1.28 0.97 -3.08", "imaginary_wavenumber_cm⁻¹": 1076}, "end": {"hydrogen_is": "a hydroxyl", "hydrogen": [{"nearest_O_Å": 0.973, "next_O_Å": 2.23, "between_those_O_Å": 3.07, "nearest_O's_metals": "Ga at 1.85 Å (4 O), In at 2.22 Å (5 O)", "Bader_charge_e": 0.6}]}, "end_over_the_start_eV": {"r²SCAN": 0.18, "HSE06": 0.24, "DD-PBE0": 0.24, "HISS": 0.26, "HSE06, relaxed": 0.27}, "barrier_eV": {"r²SCAN": 0.83, "HSE06": 0.95, "DD-PBE0": 0.99, "HISS": 1.13, "HSE06, relaxed": 0.98}, "barrier's_range_across_methods": {"eV": 0.3, "percent_of_their_mean": 31}, "zero-point_change_eV": -0.17, "other_saddles_that_slow_it": [{"over_r²SCAN's_highest_eV": {"r²SCAN": -0.05, "HSE06": -0.08, "DD-PBE0": -0.1, "HISS": -0.16}, "imaginary_wavenumber_cm⁻¹": 54, "zero-point_change_eV": -0.06, "prefactor_THz": {"100 °C": 49.0, "250 °C": 39.0, "400 °C": 36.0}}, {"over_r²SCAN's_highest_eV": {"r²SCAN": -0.18, "HSE06": -0.26, "DD-PBE0": -0.29, "HISS": -0.41}, "imaginary_wavenumber_cm⁻¹": 156, "zero-point_change_eV": -0.05, "prefactor_THz": {"100 °C": 31.0, "250 °C": 24.0, "400 °C": 21.0}}], "rates": {"100 °C": {"prefactor_THz": 1700.0, "log10_of_the_rate_per_second": {"r²SCAN": 3.1, "HSE06": 1.7, "DD-PBE0": 1.4, "HISS": -0.1, "HSE06, relaxed": 1.3}, "range_in_decades": 3.2, "H's_rate_over_D's": 1.3}, "250 °C": {"prefactor_THz": 510.0, "log10_of_the_rate_per_second": {"r²SCAN": 6.0, "HSE06": 5.0, "DD-PBE0": 4.8, "HISS": 3.7, "HSE06, relaxed": 4.7}, "range_in_decades": 2.3, "H's_rate_over_D's": 1.3}, "400 °C": {"prefactor_THz": 280.0, "log10_of_the_rate_per_second": {"r²SCAN": 7.6, "HSE06": 6.8, "DD-PBE0": 6.6, "HISS": 5.8, "HSE06, relaxed": 6.6}, "range_in_decades": 1.7, "H's_rate_over_D's": 1.2}}, "notes": ["Its rates, and H's over D's (in r²SCAN), count the other saddles given too, while the barrier and the prefactor beside them are those of r²SCAN's highest alone. A height over it is from single points at both saddles, as the search left them, with spin tested only at a narrow gap. Relaxed HSE06 takes HSE06's."]}, {"hop": "the proton moves to another O", "saddles_on_the_way": 2, "at_the_highest": "a rearrangement on the way", "H_moves_Å": [3.9], "film's_change": {"furthest_move": "Ga by 0.82 Å", "move_over_0.5_Å": "1 Ga and 1 O", "bonds_broken": "2 Ga–O", "bonds_made": "1 Ga–O"}, "saddle": {"its_unstable_mode_moves_most": "H", "hydrogen": [{"nearest_O_Å": 0.973, "next_O_Å": 1.8, "between_those_O_Å": 2.68, "nearest_O's_metals": "Ga at 2.02 Å (5 O), In at 2.29 Å (6 O), In at 2.34 Å (6 O), In at 2.55 Å (6 O)", "Bader_charge_e": 0.58}], "atoms_within_3.5_Å_of_the_moving_H_xyz": "H 0.00 0.00 0.00; O -0.34 0.91 -0.07; O 1.31 -1.18 -0.39; O 0.50 -0.42 2.04; Ga -0.01 -2.07 0.59; In 1.62 0.71 -1.33; Ga -0.26 1.34 1.91; O -1.79 -1.75 0.14; In -2.53 0.24 -0.05; O -2.18 -0.16 -2.08; O -2.03 0.81 2.20; In -1.48 -2.07 -2.25; O 1.31 2.91 -1.16; O -0.54 3.12 1.26; In -0.68 3.32 -0.81; O 0.00 -3.33 -1.08", "imaginary_wavenumber_cm⁻¹": 71}, "end": {"hydrogen_is": "a hydroxyl", "hydrogen": [{"nearest_O_Å": 0.974, "next_O_Å": 2.27, "between_those_O_Å": 3.17, "nearest_O's_metals": "In at 2.16 Å (5 O), In at 2.17 Å (6 O), In at 2.33 Å (6 O)", "Bader_charge_e": 0.57}]}, "end_over_the_start_eV": {"r²SCAN": 0.35, "HSE06": 0.42, "DD-PBE0": 0.42, "HISS": 0.43, "HSE06, relaxed": 0.45}, "barrier_eV": {"r²SCAN": 0.96, "HSE06": 1.01, "DD-PBE0": 1.03, "HISS": 1.07, "HSE06, relaxed": 1.05}, "barrier's_range_across_methods": {"eV": 0.11, "percent_of_their_mean": 11}, "zero-point_change_eV": -0.04, "rates": {"100 °C": {"prefactor_THz": 43.0, "log10_of_the_rate_per_second": {"r²SCAN": 0.7, "HSE06": -0.1, "DD-PBE0": -0.2, "HISS": -0.8, "HSE06, relaxed": -0.5}, "range_in_decades": 1.5, "H's_rate_over_D's": 1.0}, "250 °C": {"prefactor_THz": 38.0, "log10_of_the_rate_per_second": {"r²SCAN": 4.4, "HSE06": 3.8, "DD-PBE0": 3.7, "HISS": 3.3, "HSE06, relaxed": 3.5}, "range_in_decades": 1.1, "H's_rate_over_D's": 1.0}, "400 °C": {"prefactor_THz": 37.0, "log10_of_the_rate_per_second": {"r²SCAN": 6.4, "HSE06": 6.0, "DD-PBE0": 5.9, "HISS": 5.6, "HSE06, relaxed": 5.7}, "range_in_decades": 0.8, "H's_rate_over_D's": 1.0}}}]}, {"charge": "−1", "start": {"hydrogen_is": "H on metal", "hydrogen": [{"nearest_O_Å": 2.53, "its_metals": "In at 1.68 Å (3 O)", "Bader_charge_e": -0.29}]}, "search": "22 relaxations at neighbouring places, 14 NEBs and 19 saddles", "ionising": "It can give electrons to the conduction band, as it becomes a hydroxyl. In r²SCAN the lowest such way found has its top 0.83 eV over the start. That is only an upper bound, and has no rate, since the band lies well over its true edge at this k-point.", "hops": [{"hop": "H moves among the metals", "saddles_on_the_way": 1, "H_moves_Å": [2.37], "film's_change": {"furthest_move": "O by 1.34 Å", "move_over_0.5_Å": "4 O", "bonds_broken": "1 In–O and 1 Ga–O", "bonds_made": "3 In–O"}, "saddle": {"its_unstable_mode_moves_most": "H", "hydrogen": [{"nearest_O_Å": 2.11, "its_metals": "In at 1.71 Å (4 O)", "Bader_charge_e": -0.37}], "atoms_within_3.5_Å_of_the_moving_H_xyz": "H 0.00 0.00 0.00; In 0.00 -1.68 0.31; O 0.83 1.83 -0.64; Ga -0.41 2.13 0.61; O -2.02 1.16 0.73; O 2.12 -1.29 0.53; In 2.50 0.69 -0.08; O -2.14 -1.54 -0.40; Ga -2.72 0.29 -0.82; O 0.95 -0.01 -2.86; O -0.39 -2.06 2.37; O -0.13 2.04 2.45", "imaginary_wavenumber_cm⁻¹": 227}, "end": {"hydrogen_is": "H on metal", "hydrogen": [{"nearest_O_Å": 2.462, "its_metals": "In at 1.80 Å (4 O), Ga at 2.12 Å (4 O)", "Bader_charge_e": -0.45}]}, "end_over_the_start_eV": {"r²SCAN": 0.29, "HSE06": 0.28, "DD-PBE0": 0.29, "HISS": 0.3, "HSE06, relaxed": 0.28}, "barrier_eV": {"r²SCAN": 0.5, "HSE06": 0.48, "DD-PBE0": 0.48, "HISS": 0.47, "HSE06, relaxed": 0.47}, "barrier's_range_across_methods": {"eV": 0.03, "percent_of_their_mean": 6}, "zero-point_change_eV": 0.0, "rates": {"100 °C": {"prefactor_THz": 6.9, "log10_of_the_rate_per_second": {"r²SCAN": 6.0, "HSE06": 6.4, "DD-PBE0": 6.3, "HISS": 6.4, "HSE06, relaxed": 6.4}, "range_in_decades": 0.4, "H's_rate_over_D's": 1.2}, "250 °C": {"prefactor_THz": 7.7, "log10_of_the_rate_per_second": {"r²SCAN": 8.0, "HSE06": 8.3, "DD-PBE0": 8.2, "HISS": 8.3, "HSE06, relaxed": 8.3}, "range_in_decades": 0.3, "H's_rate_over_D's": 1.2}, "400 °C": {"prefactor_THz": 8.0, "log10_of_the_rate_per_second": {"r²SCAN": 9.1, "HSE06": 9.3, "DD-PBE0": 9.3, "HISS": 9.4, "HSE06, relaxed": 9.4}, "range_in_decades": 0.2, "H's_rate_over_D's": 1.2}}}, {"hop": "from H on metal to a hydroxyl", "saddles_on_the_way": 1, "H_moves_Å": [1.96], "film's_change": {"furthest_move": "Ga by 0.90 Å", "move_over_0.5_Å": "1 Ga", "bonds_broken": "1 Ga–O", "bonds_made": "1 Ga–O"}, "saddle": {"its_unstable_mode_moves_most": "H", "hydrogen": [{"nearest_O_Å": 1.36, "next_O_Å": 2.59, "between_those_O_Å": 2.92, "nearest_O's_metals": "Ga at 1.98 Å (4 O), Ga at 1.98 Å (5 O), Ga at 2.03 Å (5 O)", "its_metals": "In at 1.86 Å (3 O)", "Bader_charge_e": 0.11}], "atoms_within_3.5_Å_of_the_moving_H_xyz": "H 0.00 0.00 0.00; O -1.32 0.00 -0.33; In 1.80 -0.20 0.43; Ga -0.93 -1.32 -1.74; Ga -1.35 2.01 -0.64; O -0.19 2.47 0.76; Ga -2.50 0.16 1.25; O 0.54 -0.88 -2.75; O 1.37 -0.58 2.57; O -1.81 -1.55 1.81; O -0.92 -2.82 -0.67; O -1.20 1.44 -2.48; O 2.31 -2.22 -0.12; Ga -0.21 -1.51 2.87; O -1.67 0.91 2.75", "imaginary_wavenumber_cm⁻¹": 877}, "end": {"hydrogen_is": "a hydroxyl", "hydrogen": [{"nearest_O_Å": 0.989, "next_O_Å": 2.6, "between_those_O_Å": 2.64, "nearest_O's_metals": "Ga at 1.91 Å (5 O), Ga at 1.99 Å (5 O)", "Bader_charge_e": 0.52}], "trapped_electrons": {"of_the_highest_filled_level": "In with 3 O has 34% (and gains 0.92 e)"}}, "end_over_the_start_eV": {"r²SCAN": -0.04, "HSE06": -0.09, "DD-PBE0": -0.07, "HISS": 0.03, "HSE06, relaxed": -0.09}, "barrier_eV": {"r²SCAN": 0.57, "HSE06": 0.64, "DD-PBE0": 0.68, "HISS": 0.84, "HSE06, relaxed": 0.63}, "barrier's_range_across_methods": {"eV": 0.27, "percent_of_their_mean": 40}, "zero-point_change_eV": -0.06, "rates": {"100 °C": {"prefactor_THz": 28.0, "log10_of_the_rate_per_second": {"r²SCAN": 5.7, "HSE06": 4.8, "DD-PBE0": 4.3, "HISS": 2.1, "HSE06, relaxed": 5.0}, "range_in_decades": 3.6, "H's_rate_over_D's": 2.4}, "250 °C": {"prefactor_THz": 14.0, "log10_of_the_rate_per_second": {"r²SCAN": 7.6, "HSE06": 7.0, "DD-PBE0": 6.6, "HISS": 5.0, "HSE06, relaxed": 7.1}, "range_in_decades": 2.6, "H's_rate_over_D's": 1.8}, "400 °C": {"prefactor_THz": 10.0, "log10_of_the_rate_per_second": {"r²SCAN": 8.7, "HSE06": 8.2, "DD-PBE0": 7.9, "HISS": 6.7, "HSE06, relaxed": 8.3}, "range_in_decades": 2.0, "H's_rate_over_D's": 1.6}}, "notes": ["At the end, in r²SCAN, the highest filled level lies over the conduction edge or within 0.3 eV of it, so in a larger cell the band may take its electrons."]}]}], "note_on_the_runs": "A run of rough relaxations has up to four, with the time of all and the steps of the longest.", "run_times": ["rough r²SCAN relaxations of a search, in our DFT code, 10 runs (181 atoms): 132 to 671 s each on 8 vCPUs (AMD EPYC).", "rough r²SCAN bands, with their saddles and descents, in our DFT code, 45 runs (181 atoms): 229 to 2,161 s each on 8 vCPUs (AMD EPYC, Intel Xeon).", "r²SCAN saddle search and single point, in our DFT code, 6 runs (181 atoms): 329 to 465 s each on 8 vCPUs (AMD EPYC).", "single points in HSE06, DD-PBE0, HISS, with the search for lower states, in our DFT code, 10 runs (181 atoms): 40 to 58 s each on one H200.", "r²SCAN relaxation and single point, in our DFT code, 5 runs (181 atoms): 276 to 301 s each on 8 vCPUs (AMD EPYC).", "HSE06 relaxation and single point, in our DFT code, 5 runs (181 atoms): 24 to 30 s each on one H200.", "the whole cell's rough r²SCAN force constants, by finite differences, in our DFT code, 7 runs (181 atoms): 189 to 225 s each on one H200.", "HSE06 saddle search and single point, in our DFT code, 4 runs (181 atoms): 32 to 50 s each on one H200.", "the whole cell's rough r²SCAN force constants, by finite differences, in our DFT code, 2 runs (181 atoms): 199 to 225 s each on one H100.", "single points in r²SCAN, HSE06, DD-PBE0, HISS, with the search for lower states, in our DFT code, 3 runs (181 atoms): 75 to 77 s each on one H100."]}